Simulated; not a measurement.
{"formula": "BaMo2O4(PO4)2", "space_group": "P2_1/c", "property": "quasiparticle band gap", "method": {"name": "G₀W₀ from r²SCAN, without phonons or spin–orbit coupling, but for the values that name the coupling", "program": "dft", "known_error": "In our tests on 47 oxides of early transition metals, G₀W₀ from r²SCAN was nearly always too wide: by 0.3 eV on average against ten band gaps, and by 1.2 against 37 edges of absorption. With Ti, V or Cr that is probably partly because our basis is incomplete."}, "notes": ["For the gap with spin–orbit coupling, each band edge is moved as the coupling moves it in r²SCAN.", "Excitons absorb light below this gap: by some tens of meV in a covalent semiconductor, by up to several tenths of an eV in an oxide, and by 1 to 4 eV where molecular ions or separate groups, such as NO₂⁻ or VO₄³⁻, hold them.", "The DFT code gives the quasiparticle levels, and our own scripts extrapolate them in plane waves and k-points and interpolate them onto a denser mesh of k-points.", "Coordinates of k are in the reciprocal axes of the conventional cell."], "caution": "Some of these results are doubtful; see the notes after them.", "structure": {"cell": {"a": 6.396, "b": 7.174, "c": 10.045, "beta": 95.04}, "sites": [["Ba", "2a", 0, 0, 0], ["Mo", "4e", 0.273, 0.0324, 0.6745], ["P", "4e", 0.2356, 0.0554, 0.344], ["O", "4e", 0.0437, 0.5745, 0.8156], ["O", "4e", 0.2197, 0.1644, 0.4731], ["O", "4e", 0.231, 0.6808, 0.1016], ["O", "4e", 0.2499, 0.1784, 0.2203], ["O", "4e", 0.3155, 0.5226, 0.3394], ["O", "4e", 0.4335, 0.5709, 0.857]], "relaxed_in": "r²SCAN", "starting_structure": "a measured one from the Crystallography Open Database"}, "values": {"band_gap_eV": 5.6, "gap_type": "indirect, but nearly direct", "valence_top_at": "zone-boundary point k = (0, 0.5, 0.5)", "conduction_bottom_at": "zone-boundary point k = (0.5, 0, 0)", "least_direct_gap_eV": 5.65, "least_direct_gap_at": "near k = (0.23, 0.27, −0.45)", "numerical_error_eV": 0.06, "quasiparticle_weight_at_valence_top": 0.77, "quasiparticle_weight_at_conduction_bottom": 0.78, "gap_between_the_same_states_in_r²SCAN_eV": 3.29, "gap_between_the_same_states_with_bare_exchange_eV": 14.3, "band_gap_with_spin_orbit_eV": 5.59, "least_direct_gap_with_spin_orbit_eV": 5.64}, "ground_state": {"method": "r²SCAN", "program": "dft", "energy_above_hull_meV_per_atom": 0, "band_gap_eV": 3.28, "magnetic_order": "none"}, "notes_on_the_results": {"notes": ["Other k-points, in another valley or along a flat band, lie so near an edge in energy that whether the gap is direct is too close to tell. Taken at face value, the valence band is about as high at the zone-boundary point k = (0, 0.5, 0) as at the zone-boundary point k = (0, 0.5, 0.5), and the conduction band is about as high at a point near k = (0.37, 0.29, −0.28) as at the zone-boundary point k = (0.5, 0, 0).", "In r²SCAN the valence-band top is at the zone-boundary point k = (0, 0.5, 0), where G₀W₀'s band is too near its own top to tell which is higher.", "In r²SCAN the conduction-band bottom is at a point near k = (0.37, 0.29, −0.28), where G₀W₀'s band is too near its own bottom to tell which is lower.", "On 16 k-points, with the screening and the empty bands cut off at 100 eV, G₀W₀'s gap is an unconverged 5.46 eV. Extrapolating the mesh, from 8 and 16 points, changes that by 0.00 eV. Extrapolating the basis, by runs with harder PAW files and cutoffs of up to 260 eV on a coarser mesh, and by a remainder that is fitted to higher cutoffs in small cells, changes it by +0.14 eV. The numerical error is about ±0.06 eV, mostly from the basis.", "Spin–orbit coupling changes r²SCAN's gap by under 0.02 eV."]}, "run_times": {"this_property": ["G₀W₀@r²SCAN quasiparticle energies with their ground state, 2 runs (34 atoms): 64 s (8 k-points, 1,162 bands, 100 eV screening cutoff) and 2.5 min (2 k-points, 2,330 bands, 165 eV screening cutoff) on 16 vCPUs (Intel Xeon).", "G₀W₀@r²SCAN quasiparticle energies with their ground state, 2 runs (34 atoms): 90 s (16 k-points, 1,162 bands, 100 eV screening cutoff) and 1.7 min (2 k-points, 4,490 bands, 260 eV screening cutoff) on 60 vCPUs (Intel Xeon).", "G₀W₀@r²SCAN quasiparticle energies with their ground state, 2 runs (34 atoms, 2 k-points): 47 s (1,162 bands, 100 eV screening cutoff) and 93 s (1,242 bands, 105 eV screening cutoff) on 4 vCPUs (Intel Xeon).", "r²SCAN single point with band energies, 2 runs (34 atoms, 24 k-points): 32 s (bands at 2 k-points) and 36 s (bands at 3 k-points) on 4 vCPUs (Intel Xeon).", "r²SCAN+SOC single point with band energies (34 atoms, 24 k-points, with a search for the band edges over many further k-points): 18 s on 16 vCPUs (AMD EPYC).", "Together these used 4.4 vCPU-hours."]}}